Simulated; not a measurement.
{"formula": "TlMnPdCl6", "space_group": "P1", "property": "Bader charges", "method": {"name": "r²SCAN+U+rVV10 (U = 1.7 eV on Mn), with Bader's analysis of the density", "program": "our DFT code", "known_error": "In our tests on over 100 crystals, our DFT code's and VASP's mean charges of an element differed by 0.01 e in the median, and by about 0.3 e at most, in perchlorates, where our DFT code's match a calculation with all the electrons."}, "notes": ["Sites are numbered by element in the order of the structure's list, and are given only where an element's atoms differ by 0.05 e or more.", "A Bader charge is not an oxidation state: in a salt it's usually smaller, and in an alloy it also counts how the atoms share the space.", "Our own script averages the atoms' charges, and gives any maximum of the density on a bond between two like atoms of a non-metal or metalloid to those atoms.", "The values leave out spin–orbit coupling.", "The remaining notes are on the crystal's structure and ground state.", "In our tests on five chlorides and bromides, the gap in r²SCAN with a U was up to 1.5 eV too narrow.", "r²SCAN+U+rVV10 can choose the wrong magnetic order, or give one to a crystal that really has none."], "caution": "The crystal's structure or ground state is in some doubt; see the notes after the results.", "values": {"mean_charges_e": {"Tl": 0.79, "Mn": 1.56, "Pd": 0.68, "Cl": -0.51}, "charges_of_unlike_sites_e": {"Cl1": -0.51, "Cl2": -0.49, "Cl3": -0.47, "Cl4": -0.54, "Cl5": -0.47, "Cl6": -0.55}, "mean_basin_volumes_Å3": {"Tl": 32.2, "Mn": 11.1, "Pd": 19.9, "Cl": 29.2}}, "structure": {"cell": {"a": 5.847, "b": 6.401, "c": 7.379, "alpha": 85.34, "beta": 63.08, "gamma": 79.05}, "sites": [["Tl", "1a", 0, 0, 0], ["Mn", "1a", 0.6917, 0.5746, 0.5705], ["Pd", "1a", 0.3181, 0.3269, 0.4435], ["Cl", "1a", -0.082, 0.2243, 0.6234], ["Cl", "1a", 0.2729, 0.4854, 0.7355], ["Cl", "1a", 0.3929, 0.1618, 0.1553], ["Cl", "1a", 0.6056, 0.7462, 0.8515], ["Cl", "1a", 0.7039, 0.4596, 0.2711], ["Cl", "1a", 1.0054, 0.76, 0.3768]], "relaxed_in": "r²SCAN+U+rVV10 (U = 1.7 eV on Mn)", "starting_structure": "a calculated one from the Alexandria database"}, "ground_state": {"method": "r²SCAN+U+rVV10", "program": "our DFT code", "energy_above_hull_meV_per_atom": 125, "magnetic_order": "ferromagnetic", "kind_of_order_is_decided_in_this_method": false}, "notes_on_the_results": {"notes": ["The remaining notes are on the crystal's structure and ground state.", "The crystal's relaxation moved far from the starting structure.", "The magnetic order is undecided, since the lowest states are too close to rank with confidence.", "The gap depends on the order: in r²SCAN+U+rVV10 and on the same k-points, another state, with opposed spins and no net moment, has a gap that is 0.08 eV wider."]}, "run_times": {"this_property": ["Our DFT code, r²SCAN+U+rVV10 single point with Bader charges (9 atoms, 192 k-points, spin-polarised): 72 s on 16 vCPUs (Intel Xeon)."]}}